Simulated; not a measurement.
{"formula": "Ca2MgAl2", "space_group": "Immm", "property": "relaxed structure and formation energy", "method": {"name": "r²SCAN", "program": "dft", "known_error": "On alloys and other crystals with few anions or none in our tests, it missed measured formation enthalpies by 0.05 eV per atom and volumes by 1.5% on average. Its competing phases and elements may have used any of our builds. Put on one zero, their energies agreed within 0.13 meV per atom in nine of ten, but about one magnetic run in fifty ended in another state."}, "notes": ["A learned potential took the relaxation's first steps, and DFT finished it. No distortion of lower symmetry was looked for, except any that an order of spins or orbitals brings, so the crystal may be unstable against one.", "The hull is built from a list of measured and predicted phases of these elements, in the same method. Most of those were relaxed by a learned potential and then loosely by DFT, which in a few left the potential's cell as it was.", "The states at the Fermi level are averaged over about 0.1 eV.", "The formation energy is relative to fcc Ca, hcp Mg and fcc Al.", "Our list of phases has no other structure of this formula, so none was compared."], "values": {"formation_energy_eV_per_atom": -0.192, "energy_above_hull_meV_per_atom": 73, "cohesive_energy_eV_per_atom": 2.8, "band_gap_eV": 0.0, "states_at_fermi_level_per_eV_per_atom": 0.51, "unenhanced_sommerfeld_coefficient_mJ_per_K2_per_mol_of_atoms": 1.2, "density_g_per_cm3": 1.97, "volume_Å3_per_atom": 26.72, "magnetic_order": "none", "dimensions_of_bonding": 3, "is_polar": false, "nearest_neighbours_Å": {"Al–Al": 2.75, "Mg–Al": 2.83, "Ca–Al": 3.32}, "neighbours": {"Ca": "6 Al at 3.32 Å, 4 Mg (2 at 3.49 and 2 at 3.77 Å) and 5 Ca (1 at 3.77 and 4 at 3.91 Å)", "Mg": "4 Al at 2.83 Å and 8 Ca (4 at 3.49 and 4 at 3.77 Å) [icosahedron]", "Al": "2 Al at 2.75 and 3.12 Å, 2 Mg at 2.83 Å and 6 Ca at 3.32 Å"}, "lowest_mixture_of_other_formulas": [{"formula": "Ca4Al5", "space_group": "P6_3/mmc", "share_of_atoms": 0.6, "formation_energy_eV_per_atom": -0.315, "structure_is_by_analogy": true}, {"formula": "CaMg2", "space_group": "P6_3/mmc", "share_of_atoms": 0.3, "formation_energy_eV_per_atom": -0.131, "structure_is_from": "the Materials Project"}, {"formula": "CaAl2", "space_group": "Fd-3m", "share_of_atoms": 0.1, "formation_energy_eV_per_atom": -0.363, "structure_is_from": "the Materials Project"}], "energy_above_that_mixture_meV_per_atom": 73}, "structure": {"cell": {"a": 4.724, "b": 5.867, "c": 9.638}, "sites": [["Ca", "4i", 0, 0, 0.3043], ["Mg", "2b", 0, 0.5, 0.5], ["Al", "4g", 0, 0.2656, 0]], "relaxed_in": "r²SCAN", "before_relaxation": {"source": "a calculated one from the Alexandria database", "space_group": "Immm", "cell": {"a": 4.765, "b": 5.798, "c": 9.671}, "sites": [["Ca", "4i", 0, 0, 0.304], ["Mg", "2b", 0, 0.5, 0.5], ["Al", "4g", 0, 0.2647, 0]]}}, "notes_on_the_results": {"notes": ["No lower state came from starting with parallel or opposed spins. The relaxation ended with a net 0.11 μB in its cell of 5 atoms, which counts as only a trace, so the final run had no spin."]}, "run_times": {"relaxation_and_ground_state": ["The learned potential PET-MAD, first guess at the structure, which DFT may not use (5 atoms): 9 s on 4 vCPUs (AMD EPYC).", "r²SCAN single point, 9 runs: from 5 s (5 atoms, 240 k-points, light settings) to 31 s (5 atoms, 240 k-points, spin-polarised, light settings) on 4 vCPUs (AMD EPYC), summing to 2.2 min.", "r²SCAN single point, 2 runs (10 atoms, 128 k-points, spin-polarised, light settings): 4 to 7 s each on 16 vCPUs (AMD EPYC).", "r²SCAN relaxation (5 atoms, 300 k-points, spin-polarised, 6 steps): 10 s on 16 vCPUs (AMD EPYC).", "r²SCAN single point with band energies (5 atoms, 320 k-points, bands at 270 k-points): 18 s on 4 vCPUs (AMD EPYC).", "Together these used 16 vCPU-minutes."]}}